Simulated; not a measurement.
{"formula": "HfCu2Au", "space_group": "Pmmn", "property": "orbital make-up of the electronic states", "method": {"name": "r²SCAN, with Löwdin's projections of the states", "program": "our DFT code", "known_error": "In our tests on 61 crystals, our DFT code and VASP agreed within 0.05 eV on a centre and 1 point on a share nine times in ten, but another choice of orbitals often changes a share by 10 to 60% of itself, and typically moves a centre by 0.1 eV, or by 0.3 for an early metal's d and 0.7 for a metal's p."}, "notes": ["Our DFT code projects the states on free atoms' orbitals, made orthogonal by Löwdin's method, and our own script averages over energy, so counts and shares are approximate.", "A shell's centre is the mean energy of the middle 80% of its filled states, over all its element's atoms, and its marks are the means around their 10% and 90% points. Its count includes its share of the bonds, so a formally empty shell has one too.", "Energies are from the Fermi level, and states are counted down to −12 eV, or −17 for Hf 5d. A shell may have gaps between its marks, so its centre is a mean and needn't be a level. Weight in a distant band can pull a mark far out, and the centre too.", "Densities of states are of both spins, and are converged to about 5%, except beside narrow peaks and in dips. Those at the Fermi level are averaged over about 0.1 eV, so beside a steep edge they take in its tail.", "The rest of the states lies in shells that aren't named, such as most elements' outer s, or in no orbital, as between the atoms. Most metals' empty p shells aren't projected on, so their neighbours' counts and shares take in part of that weight.", "These states are calculated without spin–orbit coupling, which would split Au 5d and Hf 5d."], "values": {"filled_shells": {"Hf 5d": {"electrons_per_atom": 3.3, "centre_eV": -2.88, "lower_mark_eV": -6.3, "upper_mark_eV": -0.3}, "Cu 3d": {"electrons_per_atom": 9.7, "centre_eV": -3.2, "lower_mark_eV": -4.5, "upper_mark_eV": -2.4}, "Au 5d": {"electrons_per_atom": 9.5, "centre_eV": -5.55, "lower_mark_eV": -6.4, "upper_mark_eV": -3.1}}, "states_at_the_fermi_level_per_eV_per_atom": 0.47, "mean_states_per_eV_per_atom_in_ranges_from_the_fermi_level": {"−1.5 to 0 eV": 0.49, "−0.3 to 0 eV": 0.51, "0 to 0.3 eV": 0.36, "0 to 1.5 eV": 0.28}, "shares_at_the_fermi_level_percent": {"Hf 5d": 57, "Cu 3d": 12, "Au 5d": 4, "the rest": 27}, "states_at_the_fermi_level_per_eV_per_atom_of_its_element": {"Hf 5d": 1.08, "Cu 3d": 0.12, "Au 5d": 0.078}}, "structure": {"origin_choice": 2, "cell": {"a": 4.535, "b": 5.812, "c": 4.605}, "sites": [["Hf", "2a", 0.25, 0.25, 0.1678], ["Cu", "4e", 0.25, 0.5047, 0.6646], ["Au", "2b", 0.25, 0.75, 0.1834]], "relaxed_in": "r²SCAN", "starting_structure": "a calculated one from the Alexandria database"}, "ground_state": {"method": "r²SCAN", "program": "our DFT code", "energy_above_hull_meV_per_atom": 66, "magnetic_order": "none"}, "notes_on_the_results": {"notes": ["Within 1.5 eV of the Fermi level the density of states, per eV and atom and averaged over about 0.1 eV, is highest (0.66) at the upper end of that range. Within 1.5 eV of the Fermi level it is lowest (0.20) at +0.60 eV."]}, "run_times": {"this_property": ["Our DFT code, r²SCAN single point with density of states (8 atoms, 384 k-points, 2,520-point k-mesh for the density of states): 19 s on 16 vCPUs (AMD EPYC)."]}}